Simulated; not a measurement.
{"series": "Core levels of the products of the adsorption of water and the alcohols, ROH, on hydroxylated wurtzite ZnO(0001), with 5.6 bridging OH per nm²", "what_changes": "the group R", "about": "These values are gathered from the members' own records, and the series may have further members that aren't given here. A pair of members is compared in the methods that have both. The methods disagree on it if two put it in opposite orders, each by more than any stated margin, and it's otherwise too close to tell if one is within that margin. Signs are counted likewise. A percentage is null where the mean size is within the margin. Agreement between methods doesn't show that they're right.", "quantities": [{"quantity": "O 1s binding energy from the clean face's vacuum level, in eV", "methods_and_checks": ["Plane-wave PAW DFT in VASP 6.6.1, as the difference of total energies with and without a core hole, corrected on a surface for the hole's periodic images. Each functional takes the same structure, which r²SCAN+rVV10 in our DFT code relaxed, mostly from a learned potential's proposal. Each element's binding energies are tied to one measured line, so the functionals' agreement on their size shows little, and it's their changes between members that test them. The runs have a frozen core, and on our test molecules r²SCAN's 2p shifts of Al, Si, P and S were on average 6 to 7% larger than all-electron PySCF's, by up to 0.6 eV, and some metals' were off by as large a share or more. A small shift whose initial- and final-state parts nearly cancel can be off by a larger one. A member with unlike atoms of an element gives the sort that its note names. Unless the quantity names an element, that atom can be of another element from one member to the next, as the one that binds comes first. Outside metals each face has its own zero, its vacuum level, so a change of binding energy between faces includes that of their potentials, and spectra wouldn't show it as it stands. Members can differ in their site and coverage, and their own records have the known errors."], "members": [{"member": "EtOH", "note": "1s of O in C2H5O, bonded to C, and to Zn of the surface; its own record has a doubt", "r²SCAN": 533.98, "HSE06": 533.89, "PBEsol": 534.16}, {"member": "iPrOH", "note": "1s of O in C3H7O, bonded to C, and to Zn of the surface; its own record has a doubt", "r²SCAN": 533.89, "HSE06": 533.79, "PBEsol": 534.09}], "agreement": {"margin": 0.1, "all methods": {"on_each_member's_sign": {"agree": 2, "disagree": 0}, "on_each_pair's_order": {"agree": 0, "disagree": 0, "too_close_to_tell": 1}}, "HSE06 against r²SCAN": {"on_each_member's_sign": {"agree": 2, "disagree": 0}, "on_each_pair's_order": {"agree": 0, "disagree": 0, "too_close_to_tell": 1}, "mean_difference": -0.095, "mean_absolute_difference_as_percent_of_the_mean_size": 0.0, "mean_absolute_difference_in_changes_between_members_as_percent_of_their_mean_size": null}, "PBEsol against r²SCAN": {"on_each_member's_sign": {"agree": 2, "disagree": 0}, "on_each_pair's_order": {"agree": 0, "disagree": 0, "too_close_to_tell": 1}, "mean_difference": 0.19, "mean_absolute_difference_as_percent_of_the_mean_size": 0.0, "mean_absolute_difference_in_changes_between_members_as_percent_of_their_mean_size": null}}}, {"quantity": "shift of the named atom's line from the free molecule's, in eV", "methods_and_checks": ["Plane-wave PAW DFT in VASP 6.6.1, as the difference of total energies with and without a core hole, corrected on a surface for the hole's periodic images. Each functional takes the same structure, which r²SCAN+rVV10 in our DFT code relaxed, mostly from a learned potential's proposal. Each element's binding energies are tied to one measured line, so the functionals' agreement on their size shows little, and it's their changes between members that test them. The runs have a frozen core, and on our test molecules r²SCAN's 2p shifts of Al, Si, P and S were on average 6 to 7% larger than all-electron PySCF's, by up to 0.6 eV, and some metals' were off by as large a share or more. A small shift whose initial- and final-state parts nearly cancel can be off by a larger one. A member with unlike atoms of an element gives the sort that its note names. Unless the quantity names an element, that atom can be of another element from one member to the next, as the one that binds comes first. Outside metals each face has its own zero, its vacuum level, so a change of binding energy between faces includes that of their potentials, and spectra wouldn't show it as it stands. Members can differ in their site and coverage, and their own records have the known errors."], "members": [{"member": "EtOH", "note": "1s of O in C2H5O, bonded to C, and to Zn of the surface; counted from free EtOH's O bonded to H and C; its own record has a doubt", "r²SCAN": -4.79, "HSE06": -4.87, "PBEsol": -4.67}, {"member": "iPrOH", "note": "1s of O in C3H7O, bonded to C, and to Zn of the surface; counted from free iPrOH's O bonded to H and C; its own record has a doubt", "r²SCAN": -4.6, "HSE06": -4.7, "PBEsol": -4.47}], "agreement": {"margin": 0.1, "all methods": {"on_each_member's_sign": {"agree": 2, "disagree": 0}, "on_each_pair's_order": {"agree": 1, "disagree": 0}}, "HSE06 against r²SCAN": {"on_each_member's_sign": {"agree": 2, "disagree": 0}, "on_each_pair's_order": {"agree": 1, "disagree": 0}, "mean_difference": -0.09, "mean_absolute_difference_as_percent_of_the_mean_size": 1.9, "mean_absolute_difference_in_changes_between_members_as_percent_of_their_mean_size": 10.5}, "PBEsol against r²SCAN": {"on_each_member's_sign": {"agree": 2, "disagree": 0}, "on_each_pair's_order": {"agree": 1, "disagree": 0}, "mean_difference": 0.125, "mean_absolute_difference_as_percent_of_the_mean_size": 2.7, "mean_absolute_difference_in_changes_between_members_as_percent_of_their_mean_size": 5.3}}}, {"quantity": "C 1s binding energy from the clean face's vacuum level, in eV", "methods_and_checks": ["Plane-wave PAW DFT in VASP 6.6.1, as the difference of total energies with and without a core hole, corrected on a surface for the hole's periodic images. Each functional takes the same structure, which r²SCAN+rVV10 in our DFT code relaxed, mostly from a learned potential's proposal. Each element's binding energies are tied to one measured line, so the functionals' agreement on their size shows little, and it's their changes between members that test them. The runs have a frozen core, and on our test molecules r²SCAN's 2p shifts of Al, Si, P and S were on average 6 to 7% larger than all-electron PySCF's, by up to 0.6 eV, and some metals' were off by as large a share or more. A small shift whose initial- and final-state parts nearly cancel can be off by a larger one. A member with unlike atoms of an element gives the sort that its note names. Unless the quantity names an element, that atom can be of another element from one member to the next, as the one that binds comes first. Outside metals each face has its own zero, its vacuum level, so a change of binding energy between faces includes that of their potentials, and spectra wouldn't show it as it stands. Members can differ in their site and coverage, and their own records have the known errors."], "members": [{"member": "EtOH", "note": "1s of C in C2H5O, bonded to 2 H, O and C; its own record has a doubt", "r²SCAN": 289.47, "HSE06": 289.49, "PBEsol": 289.44}, {"member": "iPrOH", "note": "1s of C in C3H7O, bonded to H, O and 2 C; its own record has a doubt", "r²SCAN": 289.6, "HSE06": 289.62, "PBEsol": 289.63}], "agreement": {"margin": 0.1, "all methods": {"on_each_member's_sign": {"agree": 2, "disagree": 0}, "on_each_pair's_order": {"agree": 1, "disagree": 0}}, "HSE06 against r²SCAN": {"on_each_member's_sign": {"agree": 2, "disagree": 0}, "on_each_pair's_order": {"agree": 1, "disagree": 0}, "mean_difference": 0.02, "mean_absolute_difference_as_percent_of_the_mean_size": 0.0, "mean_absolute_difference_in_changes_between_members_as_percent_of_their_mean_size": 0.0}, "PBEsol against r²SCAN": {"on_each_member's_sign": {"agree": 2, "disagree": 0}, "on_each_pair's_order": {"agree": 1, "disagree": 0}, "mean_difference": 0.0, "mean_absolute_difference_as_percent_of_the_mean_size": 0.0, "mean_absolute_difference_in_changes_between_members_as_percent_of_their_mean_size": 46.2}}}, {"quantity": "shift from the substrate's own line, of a surface atom that the species has changed, in eV", "methods_and_checks": ["Plane-wave PAW DFT in VASP 6.6.1, as the difference of total energies with and without a core hole, corrected on a surface for the hole's periodic images. Each functional takes the same structure, which r²SCAN+rVV10 in our DFT code relaxed, mostly from a learned potential's proposal. Each element's binding energies are tied to one measured line, so the functionals' agreement on their size shows little, and it's their changes between members that test them. The runs have a frozen core, and on our test molecules r²SCAN's 2p shifts of Al, Si, P and S were on average 6 to 7% larger than all-electron PySCF's, by up to 0.6 eV, and some metals' were off by as large a share or more. A small shift whose initial- and final-state parts nearly cancel can be off by a larger one. A member with unlike atoms of an element gives the sort that its note names. Unless the quantity names an element, that atom can be of another element from one member to the next, as the one that binds comes first. Outside metals each face has its own zero, its vacuum level, so a change of binding energy between faces includes that of their potentials, and spectra wouldn't show it as it stands. Members can differ in their site and coverage, and their own records have the known errors."], "members": [{"member": "EtOH", "note": "2p3/2 of surface Zn bonded to 3 O, and to O of the species; its own record has a doubt. Its polar slab has a field that, by a PBEsol test of one ending, lowers the top's lines against the substrate's own by roughly 0.2 eV, which can be most of a shift.", "r²SCAN": 0.1, "HSE06": 0.15, "PBEsol": 0.05}, {"member": "iPrOH", "note": "2p3/2 of surface Zn bonded to 3 O, and to O of the species; its own record has a doubt. Its polar slab has a field that, by a PBEsol test of one ending, lowers the top's lines against the substrate's own by roughly 0.2 eV, which can be most of a shift.", "r²SCAN": 0.14, "HSE06": 0.18, "PBEsol": 0.1}], "agreement": {"margin": 0.1, "all methods": {"on_each_member's_sign": {"agree": 0, "disagree": 0, "too_close_to_tell": 2}, "on_each_pair's_order": {"agree": 0, "disagree": 0, "too_close_to_tell": 1}}, "HSE06 against r²SCAN": {"on_each_member's_sign": {"agree": 1, "disagree": 0, "too_close_to_tell": 1}, "on_each_pair's_order": {"agree": 0, "disagree": 0, "too_close_to_tell": 1}, "mean_difference": 0.045, "mean_absolute_difference_as_percent_of_the_mean_size": 37.5, "mean_absolute_difference_in_changes_between_members_as_percent_of_their_mean_size": null}, "PBEsol against r²SCAN": {"on_each_member's_sign": {"agree": 0, "disagree": 0, "too_close_to_tell": 2}, "on_each_pair's_order": {"agree": 0, "disagree": 0, "too_close_to_tell": 1}, "mean_difference": -0.045, "mean_absolute_difference_as_percent_of_the_mean_size": 37.5, "mean_absolute_difference_in_changes_between_members_as_percent_of_their_mean_size": null}}}]}